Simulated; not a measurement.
{"material": "amorphous Ge₀.₆Mg₀.₄O₁.₆ on GaN", "family": "amorphous insulators on GaN and silicon carbide", "design": {"channel": "GaN", "host": "Ge", "guest": "Mg", "share": 0.4, "nitrogen": 0}, "what": "one periodic stack of amorphous Ge₀.₆Mg₀.₄O₁.₆ and GaN(0001), with two interfaces", "formula": "Ga120Mg19Ge29H18N120O86", "method": "Quenched from the melt with the learned potential PET-MAD, and partly relaxed in r²SCAN with the channel's inner planes held. The barriers use this stack's line-up, HSE06 edges for the channel, and dielectric-dependent PBE0 edges for the vibrating glass. The channel is two mirrored halves, whose backs are capped with hydrogen and face each other across a gap.", "check_against_measurements": {"summary": "Barriers for holes were compared with 18 photoemission values from three groups, mostly of simple oxides on GaN. A change of insulator within one group's values was 0.63 eV off, against 1.03 eV for predicting no change, but among the metal oxides alone it was hardly better than predicting no change. Barriers for electrons failed the same check (1.6 eV off, no better than no change), and oxynitrides, the interface's own dipole and the other properties are unchecked.", "properties": {"barrier for holes": {"bar": "missed, with an error in a change of 0.63 eV, where 0.5 was allowed and predicting no change gives 1.03", "least_change_taken_as_resolved": "0.65 eV"}}, "failed": {"barrier for electrons": "an error in a change of 1.63 eV, against a bar of 0.50 and 1.60 for predicting no change"}}, "caveats": ["The hybrid's gaps of these glasses can miss those of real films by about 2 eV either way. Silica's is 9.9 eV against a measured 8.9 (Afanas'ev and Stesmans, 2000), and MgO's barriers on GaN are 2.3 eV for holes and 0.1 for electrons, against a measured 1.2 and 2.8 (Supardan and colleagues, 2019)."], "caution": "Some of these results are doubtful; see the notes after them.", "quench_ps": 14.1, "barriers_ev": {"electrons": 1.339, "holes": 1.609}, "r2scan_gap_at_one_k_point_ev": 2.108, "largest_force_left_ev_angstrom": 0.07, "structure_from_learned_potential": {"lattice_angstrom": [[9.567, 5.524, 0.0], [-9.567, 5.524, 0.0], [0.0, 0.0, 47.768]], "sites_fractional": [["Ga", 0.9994, 0.4965, 0.5862], ["Ga", 0.1727, 0.8291, 0.59], ["Ga", 0.0012, 0.0045, 0.5902], ["Ga", 0.1667, 0.3353, 0.586], ["Ga", 0.3352, 0.6665, 0.5855], ["Ga", 0.3333, 0.1673, 0.5874], ["Ga", 0.5009, 0.5003, 0.5859], ["Ga", 0.6688, 0.836, 0.5859], ["Ga", 0.5001, 0.0069, 0.587], ["Ga", 0.6674, 0.333, 0.5837], ["Ga", 0.8341, 0.662, 0.5908], ["Ga", 0.8333, 0.1676, 0.5854], ["N", 0.1666, 0.6633, 0.5737], ["N", 0.3308, 0.9995, 0.5741], ["N", 0.1674, 0.1672, 0.5745], ["N", 0.3344, 0.4995, 0.5729], ["N", 0.5005, 0.8383, 0.5739], ["N", 0.5, 0.3342, 0.5732], ["N", 0.6713, 0.6683, 0.5747], ["N", 0.8358, 0.0001, 0.5736], ["N", 0.6677, 0.167, 0.5722], ["N", 0.8342, 0.5013, 0.5731], ["N", 0.0027, 0.8336, 0.5781], ["N", 0.9996, 0.332, 0.5725], ["Ga", 0.1664, 0.6666, 0.533], ["Ga", 0.3325, 0.9995, 0.5334], ["Ga", 0.1664, 0.1661, 0.5335], ["Ga", 0.3332, 0.4996, 0.5324], ["Ga", 0.5002, 0.8345, 0.5329], ["Ga", 0.4993, 0.3332, 0.5325], ["Ga", 0.6684, 0.6669, 0.5335], ["Ga", 0.8345, 0.0, 0.533], ["Ga", 0.6668, 0.1662, 0.5321], ["Ga", 0.8339, 0.5012, 0.5327], ["Ga", 0.0005, 0.8334, 0.5351], ["Ga", 0.9999, 0.3333, 0.5324], ["N", 0.0, 0.5, 0.5196], ["N", 0.1667, 0.8333, 0.5196], ["N", 0.0, 0.0, 0.5196], ["N", 0.1667, 0.3333, 0.5196], ["N", 0.3333, 0.6667, 0.5196], ["N", 0.3333, 0.1667, 0.5196], ["N", 0.5, 0.5, 0.5196], ["N", 0.6667, 0.8333, 0.5196], ["N", 0.5, 0.0, 0.5196], ["N", 0.6667, 0.3333, 0.5196], ["N", 0.8333, 0.6667, 0.5196], ["N", 0.8333, 0.1667, 0.5196], ["Ga", 0.0, 0.5, 0.4786], ["Ga", 0.1667, 0.8333, 0.4786], ["Ga", 0.0, 0.0, 0.4786], ["Ga", 0.1667, 0.3333, 0.4786], ["Ga", 0.3333, 0.6667, 0.4786], ["Ga", 0.3333, 0.1667, 0.4786], ["Ga", 0.5, 0.5, 0.4786], ["Ga", 0.6667, 0.8333, 0.4786], ["Ga", 0.5, 0.0, 0.4786], ["Ga", 0.6667, 0.3333, 0.4786], ["Ga", 0.8333, 0.6667, 0.4786], ["Ga", 0.8333, 0.1667, 0.4786], ["N", 0.1667, 0.6667, 0.4652], ["N", 0.3333, 1.0, 0.4652], ["N", 0.1667, 0.1667, 0.4652], ["N", 0.3333, 0.5, 0.4652], ["N", 0.5, 0.8333, 0.4652], ["N", 0.5, 0.3333, 0.4652], ["N", 0.6667, 0.6667, 0.4652], ["N", 0.8333, 1.0, 0.4652], ["N", 0.6667, 0.1667, 0.4652], ["N", 0.8333, 0.5, 0.4652], ["N", 0.0, 0.8333, 0.4652], ["N", 1.0, 0.3333, 0.4652], ["Ga", 0.1667, 0.6667, 0.4243], ["Ga", 0.3333, 1.0, 0.4243], ["Ga", 0.1667, 0.1667, 0.4243], ["Ga", 0.3333, 0.5, 0.4243], ["Ga", 0.5, 0.8333, 0.4243], ["Ga", 0.5, 0.3333, 0.4243], ["Ga", 0.6667, 0.6667, 0.4243], ["Ga", 0.8333, 1.0, 0.4243], ["Ga", 0.6667, 0.1667, 0.4243], ["Ga", 0.8333, 0.5, 0.4243], ["Ga", 0.0, 0.8333, 0.4243], ["Ga", 1.0, 0.3333, 0.4243], ["N", 0.0, 0.5, 0.4109], ["N", 0.1667, 0.8333, 0.4109], ["N", 0.0, 0.0, 0.4109], ["N", 0.1667, 0.3333, 0.4109], ["N", 0.3333, 0.6667, 0.4109], ["N", 0.3333, 0.1667, 0.4109], ["N", 0.5, 0.5, 0.4109], ["N", 0.6667, 0.8333, 0.4109], ["N", 0.5, 0.0, 0.4109], ["N", 0.6667, 0.3333, 0.4109], ["N", 0.8333, 0.6667, 0.4109], ["N", 0.8333, 0.1667, 0.4109], ["Ga", 0.0, 0.5, 0.3699], ["Ga", 0.1667, 0.8333, 0.3699], ["Ga", 0.0, 0.0, 0.3699], ["Ga", 0.1667, 0.3333, 0.3699], ["Ga", 0.3333, 0.6667, 0.3699], ["Ga", 0.3333, 0.1667, 0.3699], ["Ga", 0.5, 0.5, 0.3699], ["Ga", 0.6667, 0.8333, 0.3699], ["Ga", 0.5, 0.0, 0.3699], ["Ga", 0.6667, 0.3333, 0.3699], ["Ga", 0.8333, 0.6667, 0.3699], ["Ga", 0.8333, 0.1667, 0.3699], ["N", 0.1667, 0.6667, 0.3565], ["N", 0.3333, 1.0, 0.3565], ["N", 0.1667, 0.1667, 0.3565], ["N", 0.3333, 0.5, 0.3565], ["N", 0.5, 0.8333, 0.3565], ["N", 0.5, 0.3333, 0.3565], ["N", 0.6667, 0.6667, 0.3565], ["N", 0.8333, 1.0, 0.3565], ["N", 0.6667, 0.1667, 0.3565], ["N", 0.8333, 0.5, 0.3565], ["N", 0.0, 0.8333, 0.3565], ["N", 1.0, 0.3333, 0.3565], ["H", 0.3333, 1.0, 0.3351], ["H", 0.1667, 0.1667, 0.3351], ["H", 0.3333, 0.5, 0.3351], ["H", 0.5, 0.8333, 0.3351], ["H", 0.6667, 0.6667, 0.3351], ["H", 0.6667, 0.1667, 0.3351], ["H", 0.8333, 0.5, 0.3351], ["H", 0.0, 0.8333, 0.3351], ["H", 1.0, 0.3333, 0.3351], ["Ga", 0.0002, 0.4947, 0.0024], ["Ga", 0.1632, 0.8286, 0.0005], ["Ga", 0.9999, 0.9997, 0.9996], ["Ga", 0.17, 0.3317, 0.0021], ["Ga", 0.3345, 0.6684, 0.9996], ["Ga", 0.3308, 0.1554, 0.9961], ["Ga", 0.5042, 0.4996, 0.9989], ["Ga", 0.6674, 0.8291, 0.0007], ["Ga", 0.5059, 0.0018, 0.0009], ["Ga", 0.6719, 0.334, 0.0003], ["Ga", 0.8287, 0.6635, 0.999], ["Ga", 0.835, 0.1641, 0.0037], ["N", 0.1664, 0.6645, 0.0138], ["N", 0.334, 0.9953, 0.0125], ["N", 0.1716, 0.1634, 0.013], ["N", 0.3366, 0.5007, 0.0128], ["N", 0.5015, 0.833, 0.0134], ["N", 0.4978, 0.3265, 0.0105], ["N", 0.6652, 0.6631, 0.0145], ["N", 0.833, 0.9957, 0.0142], ["N", 0.6693, 0.1678, 0.0146], ["N", 0.835, 0.5008, 0.0137], ["N", 0.9971, 0.8313, 0.0125], ["N", 0.0026, 0.3299, 0.0152], ["Ga", 0.1673, 0.6669, 0.0545], ["Ga", 0.3335, 0.0, 0.0539], ["Ga", 0.1679, 0.1657, 0.054], ["Ga", 0.3345, 0.5008, 0.054], ["Ga", 0.5003, 0.8331, 0.0543], ["Ga", 0.4989, 0.332, 0.0531], ["Ga", 0.6665, 0.666, 0.0546], ["Ga", 0.8333, 0.9986, 0.0548], ["Ga", 0.6667, 0.167, 0.0551], ["Ga", 0.8333, 0.5006, 0.0545], ["Ga", 0.999, 0.8328, 0.0538], ["Ga", 0.0007, 0.3332, 0.0555], ["N", 0.0, 0.5, 0.0678], ["N", 0.1667, 0.8333, 0.0678], ["N", 0.0, 0.0, 0.0678], ["N", 0.1667, 0.3333, 0.0678], ["N", 0.3333, 0.6667, 0.0678], ["N", 0.3333, 0.1667, 0.0678], ["N", 0.5, 0.5, 0.0678], ["N", 0.6667, 0.8333, 0.0678], ["N", 0.5, 0.0, 0.0678], ["N", 0.6667, 0.3333, 0.0678], ["N", 0.8333, 0.6667, 0.0678], ["N", 0.8333, 0.1667, 0.0678], ["Ga", 0.0, 0.5, 0.1087], ["Ga", 0.1667, 0.8333, 0.1087], ["Ga", 0.0, 0.0, 0.1087], ["Ga", 0.1667, 0.3333, 0.1087], ["Ga", 0.3333, 0.6667, 0.1087], ["Ga", 0.3333, 0.1667, 0.1087], ["Ga", 0.5, 0.5, 0.1087], ["Ga", 0.6667, 0.8333, 0.1087], ["Ga", 0.5, 0.0, 0.1087], ["Ga", 0.6667, 0.3333, 0.1087], ["Ga", 0.8333, 0.6667, 0.1087], ["Ga", 0.8333, 0.1667, 0.1087], ["N", 0.1667, 0.6667, 0.1221], ["N", 0.3333, 1.0, 0.1221], ["N", 0.1667, 0.1667, 0.1221], ["N", 0.3333, 0.5, 0.1221], ["N", 0.5, 0.8333, 0.1221], ["N", 0.5, 0.3333, 0.1221], ["N", 0.6667, 0.6667, 0.1221], ["N", 0.8333, 1.0, 0.1221], ["N", 0.6667, 0.1667, 0.1221], ["N", 0.8333, 0.5, 0.1221], ["N", 0.0, 0.8333, 0.1221], ["N", 1.0, 0.3333, 0.1221], ["Ga", 0.1667, 0.6667, 0.1631], ["Ga", 0.3333, 1.0, 0.1631], ["Ga", 0.1667, 0.1667, 0.1631], ["Ga", 0.3333, 0.5, 0.1631], ["Ga", 0.5, 0.8333, 0.1631], ["Ga", 0.5, 0.3333, 0.1631], ["Ga", 0.6667, 0.6667, 0.1631], ["Ga", 0.8333, 1.0, 0.1631], ["Ga", 0.6667, 0.1667, 0.1631], ["Ga", 0.8333, 0.5, 0.1631], ["Ga", 0.0, 0.8333, 0.1631], ["Ga", 1.0, 0.3333, 0.1631], ["N", 0.0, 0.5, 0.1765], ["N", 0.1667, 0.8333, 0.1765], ["N", 0.0, 0.0, 0.1765], ["N", 0.1667, 0.3333, 0.1765], ["N", 0.3333, 0.6667, 0.1765], ["N", 0.3333, 0.1667, 0.1765], ["N", 0.5, 0.5, 0.1765], ["N", 0.6667, 0.8333, 0.1765], ["N", 0.5, 0.0, 0.1765], ["N", 0.6667, 0.3333, 0.1765], ["N", 0.8333, 0.6667, 0.1765], ["N", 0.8333, 0.1667, 0.1765], ["Ga", 0.0, 0.5, 0.2175], ["Ga", 0.1667, 0.8333, 0.2175], ["Ga", 0.0, 0.0, 0.2175], ["Ga", 0.1667, 0.3333, 0.2175], ["Ga", 0.3333, 0.6667, 0.2175], ["Ga", 0.3333, 0.1667, 0.2175], ["Ga", 0.5, 0.5, 0.2175], ["Ga", 0.6667, 0.8333, 0.2175], ["Ga", 0.5, 0.0, 0.2175], ["Ga", 0.6667, 0.3333, 0.2175], ["Ga", 0.8333, 0.6667, 0.2175], ["Ga", 0.8333, 0.1667, 0.2175], ["N", 0.1667, 0.6667, 0.2309], ["N", 0.3333, 1.0, 0.2309], ["N", 0.1667, 0.1667, 0.2309], ["N", 0.3333, 0.5, 0.2309], ["N", 0.5, 0.8333, 0.2309], ["N", 0.5, 0.3333, 0.2309], ["N", 0.6667, 0.6667, 0.2309], ["N", 0.8333, 1.0, 0.2309], ["N", 0.6667, 0.1667, 0.2309], ["N", 0.8333, 0.5, 0.2309], ["N", 0.0, 0.8333, 0.2309], ["N", 1.0, 0.3333, 0.2309], ["H", 0.3333, 1.0, 0.2522], ["H", 0.1667, 0.1667, 0.2522], ["H", 0.3333, 0.5, 0.2522], ["H", 0.5, 0.8333, 0.2522], ["H", 0.6667, 0.6667, 0.2522], ["H", 0.6667, 0.1667, 0.2522], ["H", 0.8333, 0.5, 0.2522], ["H", 0.0, 0.8333, 0.2522], ["H", 1.0, 0.3333, 0.2522], ["Mg", 0.3732, 0.4324, 0.7508], ["O", 0.0096, 0.492, 0.8242], ["Mg", 0.9757, 0.7262, 0.8999], ["O", 0.4801, 0.5919, 0.7787], ["Mg", 0.3557, 0.072, 0.8368], ["Ge", 0.8303, 0.4684, 0.6392], ["O", 0.9631, 0.4272, 0.7628], ["O", 0.9756, 0.4745, 0.6242], ["O", 0.1978, 0.2186, 0.8781], ["O", 0.1771, 0.394, 0.7881], ["O", 0.1553, 0.1555, 0.8108], ["O", 0.7924, 0.2816, 0.919], ["O", 0.2843, 0.0934, 0.7096], ["Mg", 0.6456, 0.0055, 0.6457], ["O", 0.8097, 0.0349, 0.6699], ["O", 0.7372, 0.0603, 0.8562], ["Mg", 0.6583, 0.7233, 0.8171], ["O", 0.0204, 0.519, 0.7093], ["O", 0.4617, 0.838, 0.762], ["Ge", 0.5848, 0.9711, 0.7387], ["O", 0.1377, 0.72, 0.7536], ["Ge", 0.0142, 0.1797, 0.9487], ["O", 0.7961, 0.6172, 0.7513], ["Ge", 0.1095, 0.2113, 0.7815], ["O", 0.5131, 0.4007, 0.7345], ["Mg", 0.5151, 0.8406, 0.9396], ["O", 0.6602, 0.0949, 0.7646], ["O", 0.3501, 0.655, 0.6242], ["Mg", 0.9883, 0.6704, 0.8388], ["O", 0.1456, 0.8122, 0.9614], ["O", 0.5169, 0.6767, 0.9203], ["O", 0.8502, 0.1654, 0.9641], ["O", 0.1916, 0.5786, 0.6665], ["O", 0.9644, 0.576, 0.9205], ["O", 0.1218, 0.7191, 0.8728], ["O", 0.1562, 0.9807, 0.8512], ["O", 0.1194, 0.943, 0.9101], ["O", 0.7266, 0.3419, 0.8381], ["O", 0.6623, 0.8144, 0.9621], ["O", 0.6984, 0.9332, 0.7206], ["O", 0.8185, 0.1544, 0.6239], ["O", 0.3005, 0.3889, 0.6711], ["O", 0.8597, 0.2015, 0.8109], ["Ge", 0.8572, 0.3729, 0.7053], ["Ge", 0.662, 0.6715, 0.9437], ["O", 0.7761, 0.7248, 0.9129], ["O", 0.6065, 0.8982, 0.8145], ["Ge", 0.3767, 0.662, 0.7714], ["O", 0.248, 0.5059, 0.9088], ["O", 0.8221, 0.6165, 0.6291], ["Ge", 0.2323, 0.9549, 0.9381], ["O", 0.1652, 0.3284, 0.9629], ["Mg", 0.3311, 0.5046, 0.9452], ["Ge", 0.8613, 0.433, 0.941], ["Mg", 0.2152, 0.8129, 0.7896], ["O", 0.6441, 0.7706, 0.8594], ["Ge", 0.2941, 0.8253, 0.8811], ["Mg", 0.5535, 0.8958, 0.8571], ["O", 0.3298, 0.6735, 0.961], ["Ge", 0.471, 0.462, 0.6587], ["O", 0.6666, 0.3304, 0.6236], ["Ge", 0.7854, 0.7887, 0.8778], ["O", 0.9164, 0.9733, 0.8811], ["O", 0.0095, 0.0585, 0.7081], ["O", 0.5223, 0.0564, 0.6248], ["O", 0.3605, 0.9801, 0.8039], ["Ge", 0.7843, 0.0225, 0.8238], ["Ge", 0.5038, 0.1966, 0.6413], ["Mg", 0.975, 0.7464, 0.7641], ["Ge", 0.3488, 0.9853, 0.6959], ["O", 0.1332, 0.3298, 0.6238], ["O", 0.0357, 0.7754, 0.8044], ["Ge", 0.0947, 0.5536, 0.7433], ["O", 0.0839, 0.946, 0.7567], ["O", 0.7078, 0.3495, 0.7239], ["Mg", 0.8557, 0.2308, 0.766], ["Ge", 0.6737, 0.4473, 0.7514], ["O", 0.006, 0.4807, 0.964], ["Ge", 0.6964, 0.1376, 0.9428], ["O", 0.6886, 0.568, 0.8188], ["O", 0.9502, 0.1245, 0.7657], ["O", 0.4662, 0.0078, 0.7225], ["O", 0.5478, 0.6351, 0.6718], ["O", 0.655, 0.8456, 0.6247], ["O", 0.2738, 0.6621, 0.8009], ["Ge", 0.4104, 0.5951, 0.8898], ["Mg", 0.8285, 0.1342, 0.8916], ["O", 0.0072, 0.0298, 0.9615], ["Mg", 0.1564, 0.6489, 0.9415], ["O", 0.223, 0.4437, 0.8457], ["O", 0.266, 0.5597, 0.7432], ["Ge", 0.1009, 0.0396, 0.8794], ["O", 0.5058, 0.5178, 0.9601], ["O", 0.2199, 0.8163, 0.6262], ["O", 0.9416, 0.3102, 0.8689], ["O", 0.5445, 0.0181, 0.9625], ["O", 0.6656, 0.0105, 0.9174], ["O", 0.5363, 0.3551, 0.6673], ["Mg", 0.5147, 0.2747, 0.7055], ["Ge", 0.172, 0.4195, 0.6562], ["Mg", 0.3301, 0.3392, 0.8477], ["O", 0.3609, 0.1926, 0.6255], ["O", 0.882, 0.7167, 0.865], ["O", 0.4889, 0.1178, 0.6753], ["O", 0.8535, 0.9153, 0.8174], ["O", 0.3194, 0.1098, 0.9568], ["O", 0.0196, 0.2781, 0.6705], ["Ge", 0.2804, 0.7508, 0.6523], ["O", 0.2359, 0.8264, 0.6823], ["Ge", 0.1676, 0.4906, 0.8165], ["O", 0.456, 0.4902, 0.873], ["Mg", 0.525, 0.9898, 0.7932], ["Mg", 0.0488, 0.9527, 0.8149], ["Ge", 0.9497, 0.1465, 0.6438], ["Mg", 0.1212, 0.3491, 0.8843], ["Ge", 0.8728, 0.3239, 0.8379], ["O", 0.636, 0.3452, 0.7821], ["O", 0.8513, 0.2173, 0.7177], ["O", 0.9999, 0.0366, 0.6282], ["O", 0.4988, 0.5297, 0.6242], ["Ge", 0.622, 0.3921, 0.8175], ["O", 0.2205, 0.2358, 0.7506], ["O", 0.7082, 0.3216, 0.9624], ["Ge", 0.1393, 0.0717, 0.7318], ["O", 0.3058, 0.8561, 0.9193], ["O", 0.0015, 0.2057, 0.9144], ["O", 0.4176, 0.9734, 0.8639], ["Ge", 0.8573, 0.0677, 0.7055], ["O", 0.394, 0.7375, 0.8759], ["O", 0.4551, 0.2794, 0.831], ["O", 0.7855, 0.6342, 0.9617], ["O", 0.4674, 0.8314, 0.6613], ["Ge", 0.5139, 0.713, 0.6429], ["O", 0.8025, 0.3801, 0.6712]]}, "structure_after_r2scan": {"lattice_angstrom": [[9.567, 5.524, 0.0], [-9.567, 5.524, 0.0], [0.0, 0.0, 47.768]], "sites_fractional": [["Ga", 0.9988, 0.4971, 0.5863], ["Ga", 0.1719, 0.8303, 0.5897], ["Ga", 0.0006, 0.0062, 0.5902], ["Ga", 0.1665, 0.3368, 0.5859], ["Ga", 0.3344, 0.6672, 0.5856], ["Ga", 0.3329, 0.1683, 0.5876], ["Ga", 0.5004, 0.5011, 0.5861], ["Ga", 0.6681, 0.8371, 0.5861], ["Ga", 0.4992, 0.0077, 0.5868], ["Ga", 0.6677, 0.3342, 0.5842], ["Ga", 0.834, 0.6638, 0.5905], ["Ga", 0.8322, 0.1683, 0.5853], ["N", 0.1661, 0.6639, 0.5737], ["N", 0.33, 0.0006, 0.574], ["N", 0.1674, 0.1687, 0.5745], ["N", 0.3345, 0.501, 0.5729], ["N", 0.4998, 0.8388, 0.5739], ["N", 0.5005, 0.3353, 0.5734], ["N", 0.6707, 0.6694, 0.5748], ["N", 0.835, 0.0009, 0.5735], ["N", 0.667, 0.1686, 0.5722], ["N", 0.8339, 0.5022, 0.5732], ["N", 0.0024, 0.8353, 0.5778], ["N", 0.9989, 0.3328, 0.5724], ["Ga", 0.1664, 0.6666, 0.5331], ["Ga", 0.3324, 0.9998, 0.5333], ["Ga", 0.1665, 0.1664, 0.5335], ["Ga", 0.3332, 0.4998, 0.5325], ["Ga", 0.5001, 0.8346, 0.533], ["Ga", 0.4995, 0.3334, 0.5327], ["Ga", 0.6683, 0.6672, 0.5335], ["Ga", 0.8343, 0.0001, 0.533], ["Ga", 0.6667, 0.1665, 0.5321], ["Ga", 0.8338, 0.5011, 0.5328], ["Ga", 0.0004, 0.8337, 0.535], ["Ga", 0.9998, 0.3335, 0.5324], ["N", 0.0, 0.5, 0.5196], ["N", 0.1667, 0.8333, 0.5196], ["N", 0.0, 0.0, 0.5196], ["N", 0.1667, 0.3333, 0.5196], ["N", 0.3333, 0.6667, 0.5196], ["N", 0.3333, 0.1667, 0.5196], ["N", 0.5, 0.5, 0.5196], ["N", 0.6667, 0.8333, 0.5196], ["N", 0.5, 0.0, 0.5196], ["N", 0.6667, 0.3333, 0.5196], ["N", 0.8333, 0.6667, 0.5196], ["N", 0.8333, 0.1667, 0.5196], ["Ga", 0.0, 0.5, 0.4786], ["Ga", 0.1667, 0.8333, 0.4786], ["Ga", 0.0, 0.0, 0.4786], ["Ga", 0.1667, 0.3333, 0.4786], ["Ga", 0.3333, 0.6667, 0.4786], ["Ga", 0.3333, 0.1667, 0.4786], ["Ga", 0.5, 0.5, 0.4786], ["Ga", 0.6667, 0.8333, 0.4786], ["Ga", 0.5, 0.0, 0.4786], ["Ga", 0.6667, 0.3333, 0.4786], ["Ga", 0.8333, 0.6667, 0.4786], ["Ga", 0.8333, 0.1667, 0.4786], ["N", 0.1667, 0.6667, 0.4652], ["N", 0.3333, 1.0, 0.4652], ["N", 0.1667, 0.1667, 0.4652], ["N", 0.3333, 0.5, 0.4652], ["N", 0.5, 0.8333, 0.4652], ["N", 0.5, 0.3333, 0.4652], ["N", 0.6667, 0.6667, 0.4652], ["N", 0.8333, 1.0, 0.4652], ["N", 0.6667, 0.1667, 0.4652], ["N", 0.8333, 0.5, 0.4652], ["N", 0.0, 0.8333, 0.4652], ["N", 1.0, 0.3333, 0.4652], ["Ga", 0.1667, 0.6667, 0.4243], ["Ga", 0.3333, 1.0, 0.4243], ["Ga", 0.1667, 0.1667, 0.4243], ["Ga", 0.3333, 0.5, 0.4243], ["Ga", 0.5, 0.8333, 0.4243], ["Ga", 0.5, 0.3333, 0.4243], ["Ga", 0.6667, 0.6667, 0.4243], ["Ga", 0.8333, 1.0, 0.4243], ["Ga", 0.6667, 0.1667, 0.4243], ["Ga", 0.8333, 0.5, 0.4243], ["Ga", 0.0, 0.8333, 0.4243], ["Ga", 1.0, 0.3333, 0.4243], ["N", 0.0, 0.5, 0.4109], ["N", 0.1667, 0.8333, 0.4109], ["N", 0.0, 0.0, 0.4109], ["N", 0.1667, 0.3333, 0.4109], ["N", 0.3333, 0.6667, 0.4109], ["N", 0.3333, 0.1667, 0.4109], ["N", 0.5, 0.5, 0.4109], ["N", 0.6667, 0.8333, 0.4109], ["N", 0.5, 0.0, 0.4109], ["N", 0.6667, 0.3333, 0.4109], ["N", 0.8333, 0.6667, 0.4109], ["N", 0.8333, 0.1667, 0.4109], ["Ga", 0.0, 0.5, 0.3699], ["Ga", 0.1667, 0.8333, 0.3699], ["Ga", 0.0, 0.0, 0.3699], ["Ga", 0.1667, 0.3333, 0.3699], ["Ga", 0.3333, 0.6667, 0.3699], ["Ga", 0.3333, 0.1667, 0.3699], ["Ga", 0.5, 0.5, 0.3699], ["Ga", 0.6667, 0.8333, 0.3699], ["Ga", 0.5, 0.0, 0.3699], ["Ga", 0.6667, 0.3333, 0.3699], ["Ga", 0.8333, 0.6667, 0.3699], ["Ga", 0.8333, 0.1667, 0.3699], ["N", 0.1667, 0.6667, 0.3565], ["N", 0.3333, 1.0, 0.3565], ["N", 0.1667, 0.1667, 0.3565], ["N", 0.3333, 0.5, 0.3565], ["N", 0.5, 0.8333, 0.3565], ["N", 0.5, 0.3333, 0.3565], ["N", 0.6667, 0.6667, 0.3565], ["N", 0.8333, 1.0, 0.3565], ["N", 0.6667, 0.1667, 0.3565], ["N", 0.8333, 0.5, 0.3565], ["N", 0.0, 0.8333, 0.3565], ["N", 1.0, 0.3333, 0.3565], ["H", 0.3333, 1.0, 0.3351], ["H", 0.1667, 0.1667, 0.3351], ["H", 0.3333, 0.5, 0.3351], ["H", 0.5, 0.8333, 0.3351], ["H", 0.6667, 0.6667, 0.3351], ["H", 0.6667, 0.1667, 0.3351], ["H", 0.8333, 0.5, 0.3351], ["H", 0.0, 0.8333, 0.3351], ["H", 1.0, 0.3333, 0.3351], ["Ga", 0.9988, 0.4954, 0.0021], ["Ga", 0.1618, 0.8291, 0.0009], ["Ga", 0.9988, 0.0011, 0.9998], ["Ga", 0.1688, 0.3324, 0.0022], ["Ga", 0.3325, 0.6694, 0.9996], ["Ga", 0.3298, 0.1567, 0.9967], ["Ga", 0.5034, 0.5013, 0.9989], ["Ga", 0.6665, 0.8306, 0.0009], ["Ga", 0.5049, 0.0032, 0.0011], ["Ga", 0.6703, 0.335, 0.0003], ["Ga", 0.8274, 0.6652, 0.9988], ["Ga", 0.8334, 0.165, 0.0036], ["N", 0.1647, 0.6648, 0.014], ["N", 0.333, 0.996, 0.0129], ["N", 0.1707, 0.1647, 0.0132], ["N", 0.3355, 0.5018, 0.0129], ["N", 0.5001, 0.8339, 0.0135], ["N", 0.4971, 0.328, 0.0108], ["N", 0.6643, 0.6644, 0.0146], ["N", 0.8322, 0.9974, 0.0144], ["N", 0.6687, 0.1693, 0.0148], ["N", 0.834, 0.5021, 0.0136], ["N", 0.996, 0.8327, 0.0127], ["N", 0.0015, 0.3308, 0.0151], ["Ga", 0.167, 0.6667, 0.0545], ["Ga", 0.3333, 0.0, 0.054], ["Ga", 0.1677, 0.166, 0.0541], ["Ga", 0.3344, 0.501, 0.054], ["Ga", 0.5, 0.8332, 0.0542], ["Ga", 0.4988, 0.3323, 0.0531], ["Ga", 0.6664, 0.6662, 0.0546], ["Ga", 0.8332, 0.9989, 0.0548], ["Ga", 0.6666, 0.1672, 0.0551], ["Ga", 0.8332, 0.5009, 0.0543], ["Ga", 0.9986, 0.8329, 0.0538], ["Ga", 0.0006, 0.3334, 0.0554], ["N", 0.0, 0.5, 0.0678], ["N", 0.1667, 0.8333, 0.0678], ["N", 0.0, 0.0, 0.0678], ["N", 0.1667, 0.3333, 0.0678], ["N", 0.3333, 0.6667, 0.0678], ["N", 0.3333, 0.1667, 0.0678], ["N", 0.5, 0.5, 0.0678], ["N", 0.6667, 0.8333, 0.0678], ["N", 0.5, 0.0, 0.0678], ["N", 0.6667, 0.3333, 0.0678], ["N", 0.8333, 0.6667, 0.0678], ["N", 0.8333, 0.1667, 0.0678], ["Ga", 0.0, 0.5, 0.1087], ["Ga", 0.1667, 0.8333, 0.1087], ["Ga", 0.0, 0.0, 0.1087], ["Ga", 0.1667, 0.3333, 0.1087], ["Ga", 0.3333, 0.6667, 0.1087], ["Ga", 0.3333, 0.1667, 0.1087], ["Ga", 0.5, 0.5, 0.1087], ["Ga", 0.6667, 0.8333, 0.1087], ["Ga", 0.5, 0.0, 0.1087], ["Ga", 0.6667, 0.3333, 0.1087], ["Ga", 0.8333, 0.6667, 0.1087], ["Ga", 0.8333, 0.1667, 0.1087], ["N", 0.1667, 0.6667, 0.1221], ["N", 0.3333, 1.0, 0.1221], ["N", 0.1667, 0.1667, 0.1221], ["N", 0.3333, 0.5, 0.1221], ["N", 0.5, 0.8333, 0.1221], ["N", 0.5, 0.3333, 0.1221], ["N", 0.6667, 0.6667, 0.1221], ["N", 0.8333, 1.0, 0.1221], ["N", 0.6667, 0.1667, 0.1221], ["N", 0.8333, 0.5, 0.1221], ["N", 0.0, 0.8333, 0.1221], ["N", 1.0, 0.3333, 0.1221], ["Ga", 0.1667, 0.6667, 0.1631], ["Ga", 0.3333, 1.0, 0.1631], ["Ga", 0.1667, 0.1667, 0.1631], ["Ga", 0.3333, 0.5, 0.1631], ["Ga", 0.5, 0.8333, 0.1631], ["Ga", 0.5, 0.3333, 0.1631], ["Ga", 0.6667, 0.6667, 0.1631], ["Ga", 0.8333, 1.0, 0.1631], ["Ga", 0.6667, 0.1667, 0.1631], ["Ga", 0.8333, 0.5, 0.1631], ["Ga", 0.0, 0.8333, 0.1631], ["Ga", 1.0, 0.3333, 0.1631], ["N", 0.0, 0.5, 0.1765], ["N", 0.1667, 0.8333, 0.1765], ["N", 0.0, 0.0, 0.1765], ["N", 0.1667, 0.3333, 0.1765], ["N", 0.3333, 0.6667, 0.1765], ["N", 0.3333, 0.1667, 0.1765], ["N", 0.5, 0.5, 0.1765], ["N", 0.6667, 0.8333, 0.1765], ["N", 0.5, 0.0, 0.1765], ["N", 0.6667, 0.3333, 0.1765], ["N", 0.8333, 0.6667, 0.1765], ["N", 0.8333, 0.1667, 0.1765], ["Ga", 0.0, 0.5, 0.2175], ["Ga", 0.1667, 0.8333, 0.2175], ["Ga", 0.0, 0.0, 0.2175], ["Ga", 0.1667, 0.3333, 0.2175], ["Ga", 0.3333, 0.6667, 0.2175], ["Ga", 0.3333, 0.1667, 0.2175], ["Ga", 0.5, 0.5, 0.2175], ["Ga", 0.6667, 0.8333, 0.2175], ["Ga", 0.5, 0.0, 0.2175], ["Ga", 0.6667, 0.3333, 0.2175], ["Ga", 0.8333, 0.6667, 0.2175], ["Ga", 0.8333, 0.1667, 0.2175], ["N", 0.1667, 0.6667, 0.2309], ["N", 0.3333, 1.0, 0.2309], ["N", 0.1667, 0.1667, 0.2309], ["N", 0.3333, 0.5, 0.2309], ["N", 0.5, 0.8333, 0.2309], ["N", 0.5, 0.3333, 0.2309], ["N", 0.6667, 0.6667, 0.2309], ["N", 0.8333, 1.0, 0.2309], ["N", 0.6667, 0.1667, 0.2309], ["N", 0.8333, 0.5, 0.2309], ["N", 0.0, 0.8333, 0.2309], ["N", 1.0, 0.3333, 0.2309], ["H", 0.3333, 1.0, 0.2522], ["H", 0.1667, 0.1667, 0.2522], ["H", 0.3333, 0.5, 0.2522], ["H", 0.5, 0.8333, 0.2522], ["H", 0.6667, 0.6667, 0.2522], ["H", 0.6667, 0.1667, 0.2522], ["H", 0.8333, 0.5, 0.2522], ["H", 0.0, 0.8333, 0.2522], ["H", 1.0, 0.3333, 0.2522], ["Mg", 0.363, 0.4203, 0.756], ["O", 0.0347, 0.4773, 0.8216], ["Mg", 0.9691, 0.7236, 0.898], ["O", 0.4925, 0.6002, 0.7811], ["Mg", 0.3348, 0.0576, 0.8365], ["Ge", 0.8331, 0.476, 0.6398], ["O", 0.9693, 0.4108, 0.7652], ["O", 0.9743, 0.4761, 0.6243], ["O", 0.2043, 0.2189, 0.8827], ["O", 0.2037, 0.3702, 0.7893], ["O", 0.149, 0.1107, 0.8077], ["O", 0.7899, 0.2835, 0.9189], ["O", 0.2977, 0.1071, 0.7064], ["Mg", 0.642, 0.011, 0.646], ["O", 0.8064, 0.0379, 0.6696], ["O", 0.7242, 0.0593, 0.8565], ["Mg", 0.6369, 0.718, 0.8154], ["O", 0.0223, 0.5219, 0.7127], ["O", 0.4635, 0.8355, 0.7603], ["Ge", 0.5887, 0.9734, 0.7384], ["O", 0.1393, 0.7047, 0.7602], ["Ge", 0.0107, 0.1818, 0.949], ["O", 0.7972, 0.6103, 0.7558], ["Ge", 0.1085, 0.1822, 0.7805], ["O", 0.5086, 0.4033, 0.7365], ["Mg", 0.5098, 0.8452, 0.9403], ["O", 0.6541, 0.093, 0.7653], ["O", 0.3488, 0.659, 0.6245], ["Mg", 0.8727, 0.6207, 0.8311], ["O", 0.142, 0.8122, 0.9622], ["O", 0.5161, 0.6854, 0.9216], ["O", 0.8473, 0.1675, 0.9642], ["O", 0.1856, 0.5829, 0.6666], ["O", 0.9529, 0.5787, 0.9212], ["O", 0.1206, 0.7152, 0.8782], ["O", 0.1481, 0.9798, 0.8547], ["O", 0.1098, 0.9412, 0.9125], ["O", 0.7722, 0.3984, 0.835], ["O", 0.6608, 0.8193, 0.9627], ["O", 0.7069, 0.9384, 0.7213], ["O", 0.815, 0.1565, 0.6236], ["O", 0.2946, 0.3926, 0.6707], ["O", 0.8469, 0.1938, 0.8108], ["Ge", 0.8579, 0.3799, 0.7067], ["Ge", 0.6591, 0.6766, 0.9439], ["O", 0.7715, 0.7283, 0.9127], ["O", 0.5907, 0.8955, 0.8143], ["Ge", 0.3855, 0.665, 0.7719], ["O", 0.2498, 0.5057, 0.9089], ["O", 0.8239, 0.6217, 0.6288], ["Ge", 0.2295, 0.9566, 0.9394], ["O", 0.1625, 0.3302, 0.9631], ["Mg", 0.3279, 0.5064, 0.9457], ["Ge", 0.8551, 0.4333, 0.9411], ["Mg", 0.1856, 0.7659, 0.7998], ["O", 0.6331, 0.7718, 0.8598], ["Ge", 0.291, 0.8289, 0.8833], ["Mg", 0.5397, 0.8965, 0.8567], ["O", 0.3234, 0.674, 0.9611], ["Ge", 0.465, 0.4639, 0.6586], ["O", 0.6696, 0.3349, 0.6243], ["Ge", 0.776, 0.7943, 0.8782], ["O", 0.9114, 0.9795, 0.8815], ["O", 0.0202, 0.0807, 0.7044], ["O", 0.5192, 0.0594, 0.6242], ["O", 0.3362, 0.9479, 0.8065], ["Ge", 0.7674, 0.016, 0.8243], ["Ge", 0.5057, 0.2022, 0.6414], ["Mg", 0.9832, 0.7488, 0.7635], ["Ge", 0.3594, 0.9934, 0.6946], ["O", 0.1331, 0.3352, 0.6234], ["O", 0.006, 0.7565, 0.8055], ["Ge", 0.0967, 0.5442, 0.7467], ["O", 0.0767, 0.9242, 0.7454], ["O", 0.7052, 0.3525, 0.7249], ["Mg", 0.8531, 0.2179, 0.7668], ["Ge", 0.6682, 0.4451, 0.7526], ["O", 0.0018, 0.4813, 0.9637], ["Ge", 0.6935, 0.1392, 0.9427], ["O", 0.6746, 0.5618, 0.8205], ["O", 0.948, 0.1136, 0.7654], ["O", 0.47, 0.0091, 0.7219], ["O", 0.5437, 0.637, 0.6719], ["O", 0.653, 0.8493, 0.6247], ["O", 0.2873, 0.6479, 0.8031], ["Ge", 0.4145, 0.6023, 0.8911], ["Mg", 0.8249, 0.1312, 0.8913], ["O", 0.0043, 0.0322, 0.9619], ["Mg", 0.1492, 0.6509, 0.9413], ["O", 0.2403, 0.4315, 0.8473], ["O", 0.2688, 0.5511, 0.7456], ["Ge", 0.0965, 0.0407, 0.8829], ["O", 0.5033, 0.5213, 0.9604], ["O", 0.2138, 0.8162, 0.6261], ["O", 0.9435, 0.3045, 0.8679], ["O", 0.5437, 0.0208, 0.963], ["O", 0.6625, 0.0113, 0.9175], ["O", 0.5306, 0.3573, 0.6675], ["Mg", 0.5118, 0.2825, 0.706], ["Ge", 0.1669, 0.4245, 0.6557], ["Mg", 0.3544, 0.3415, 0.8561], ["O", 0.3616, 0.1961, 0.6256], ["O", 0.8755, 0.7281, 0.8635], ["O", 0.5042, 0.1253, 0.6748], ["O", 0.8356, 0.9078, 0.818], ["O", 0.3162, 0.1118, 0.9579], ["O", 0.0125, 0.2844, 0.6696], ["Ge", 0.2779, 0.7545, 0.6522], ["O", 0.2385, 0.8368, 0.6814], ["Ge", 0.1889, 0.4709, 0.8166], ["O", 0.475, 0.4996, 0.8783], ["Mg", 0.5037, 0.9799, 0.7916], ["Mg", 0.0222, 0.9259, 0.8217], ["Ge", 0.9457, 0.1485, 0.6437], ["Mg", 0.1225, 0.3481, 0.8851], ["Ge", 0.8877, 0.3295, 0.8363], ["O", 0.6181, 0.335, 0.7831], ["O", 0.8455, 0.2187, 0.7175], ["O", 0.9979, 0.0405, 0.6279], ["O", 0.4973, 0.5318, 0.6241], ["Ge", 0.6153, 0.3847, 0.8179], ["O", 0.2201, 0.2202, 0.7495], ["O", 0.7029, 0.3222, 0.9623], ["Ge", 0.1428, 0.0709, 0.7268], ["O", 0.3136, 0.87, 0.9213], ["O", 0.9975, 0.2073, 0.9146], ["O", 0.4095, 0.9753, 0.865], ["Ge", 0.8601, 0.0747, 0.7048], ["O", 0.3908, 0.7401, 0.8774], ["O", 0.4607, 0.2698, 0.8349], ["O", 0.782, 0.639, 0.9618], ["O", 0.4654, 0.8354, 0.6614], ["Ge", 0.5126, 0.7177, 0.6432], ["O", 0.8071, 0.4017, 0.6731]]}, "definitions": "The barrier for holes is the channel's valence edge less the insulator's, and that for electrons is the insulator's conduction edge less the channel's. By our own rule, the glass's valence edge passes over one filled level for every 20 anions, which in oxides usually puts it 0.2 to 0.7 eV under the highest, and with nitrogen can put it further. Its conduction edge passes over up to as many empty levels that are spread over fewer than ten atoms.", "notes_on_the_results": {"known_limit": "Against 12 measured cases on GaN and SiC, ten of this method's conduction edges were within about 0.8 eV, as often high as low. MgO's was about 3 eV too low, and that of an oxide of Al and Ti 1.5 eV too high. So a change in the barrier for electrons between insulators was no better than predicting none. "}, "run_times": ["r²SCAN and HSE06 on the channel's crystal (4 atoms): 11 s on 16 vCPUs (Intel Xeon).", "melt, quench and vibrations of the glass with PET-MAD, 6 runs (117 atoms): 1,031 to 1,097 s each on 4 vCPUs (Intel Xeon).", "r²SCAN relaxation of the glass in the DFT code, 6 runs (117 atoms): 153 to 381 s each on 16 vCPUs (AMD EPYC, Intel Xeon).", "levels of the glass in the DFT code, once with HSE06 and twice with dielectric-dependent PBE0, 6 runs (117 atoms): 289 to 491 s each on 16 vCPUs (AMD EPYC).", "melt and quench of the insulator on the channel with PET-MAD, 10 runs (302 atoms): 1,210 to 2,811 s each on 16 vCPUs (AMD EPYC).", "r²SCAN relaxation of the stack in the DFT code, 10 runs (392 atoms): 308 to 694 s each on 16 vCPUs (AMD EPYC, Intel Xeon)."]}